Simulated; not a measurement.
{"formula": "Ni2MnGa", "space_group": "C2/m", "property": "Bader charges", "method": {"name": "r²SCAN, with Bader's analysis of the density", "program": "our DFT code", "known_error": "In our tests on over 100 crystals, our DFT code's and VASP's mean charges of an element differed by 0.01 e in the median, and by about 0.3 e at most, in perchlorates, where our DFT code's match a calculation with all the electrons."}, "notes": ["A Bader charge is not an oxidation state: in a salt it's usually smaller, and in an alloy it also counts how the atoms share the space.", "Our own script averages the atoms' charges, and gives any maximum of the density on a bond between two like atoms of a non-metal or metalloid to those atoms.", "Electrons between the atoms, as in an electride, count as an atom's unless the density has a maximum there.", "The remaining notes are on the crystal's structure and ground state.", "r²SCAN can give a metal moments that are too large, or that the real one lacks, and can choose the wrong order."], "structure": {"cell": {"a": 21.205, "b": 5.497, "c": 4.191, "beta": 101.51}, "sites": [["Ni", "4g", 0, 0.2498, 0], ["Ni", "8j", 0.1002, 0.2501, 0.6744], ["Ni", "8j", 0.1997, 0.2499, 0.2414], ["Mn", "2c", 0, 0, 0.5], ["Mn", "4i", 0.2003, 0, 0.738], ["Mn", "4i", 0.4003, 0, 0.8329], ["Ga", "2d", 0, 0.5, 0.5], ["Ga", "4i", 0.1, 0, 0.1674], ["Ga", "4i", 0.3001, 0, 0.2623]], "relaxed_in": "r²SCAN", "starting_structure": "a calculated one from the Open Quantum Materials Database"}, "values": {"mean_charges_e": {"Ni": -0.43, "Mn": 0.65, "Ga": 0.2}, "mean_basin_volumes_Å3": {"Ni": 12.5, "Mn": 10.6, "Ga": 12.3}}, "ground_state": {"method": "r²SCAN", "program": "our DFT code", "energy_above_hull_meV_per_atom": 0, "magnetic_order": "ferromagnetic"}, "run_times": {"this_property": ["Our DFT code, r²SCAN single point with Bader charges (20 atoms, 384 k-points, spin-polarised): 2.4 min on 16 vCPUs (AMD EPYC)."]}}